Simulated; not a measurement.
{"formula": "PdGe", "space_group": "Pnma", "property": "formation and cohesive energy", "units": {"formation energy": "eV per atom", "cohesive energy": "eV per atom"}, "notes": ["The measured volume is a single paper's, mostly at room temperature, and other papers' can differ from it by 1 or 2%.", "These energies are for 0 K, without zero-point motion, and without spin–orbit coupling unless their method names it.", "The starting structure is a measured one from the Crystallography Open Database, with 8 atoms in the primitive cell.", "A method without structure_from relaxed the crystal itself. Its time sums all of its runs on this crystal, with any search of magnetic orders. A method with structure_from starts from that ground state, whose runs its time leaves out, and so does one with relaxed_again_from, which then relaxes the crystal by its own method. Runs on elements and free atoms, which many crystals share, are mostly left out too. Machines differ, so like runs' times can differ severalfold. K-points are counted before symmetry."], "calculated": {"learned potentials": [{"method": "MACE-MPA-0 (a learned potential that was trained on PBE), at its own relaxed structure and not DFT's", "program": "UPET 0.3.1; MACE 0.3.16; ASE 3.30", "values": {"formation energy": -0.459}, "vCPU_hours": 0.3, "longest_run": "The learned potentials MACE-MPA-0, PET-MAD, PET-OMat and PET-OMATPES, relaxation in each (40 atoms): 52 s on 4 vCPUs (Intel Xeon)", "time_is_shared_with": ["PET-MAD", "PET-OMATPES", "PET-OMat"]}, {"method": "PET-MAD (a learned potential that was trained on r²SCAN), at its own relaxed structure and not DFT's", "program": "UPET 0.3.1; MACE 0.3.16; ASE 3.30", "values": {"formation energy": -0.415}, "vCPU_hours": 0.3, "longest_run": "The learned potentials MACE-MPA-0, PET-MAD, PET-OMat and PET-OMATPES, relaxation in each (40 atoms): 52 s on 4 vCPUs (Intel Xeon)", "time_is_shared_with": ["PET-OMATPES", "PET-OMat", "MACE-MPA-0"]}, {"method": "PET-OMat (a learned potential that was trained on PBE), at its own relaxed structure and not DFT's", "program": "UPET 0.3.1; MACE 0.3.16; ASE 3.30", "values": {"formation energy": -0.449}, "vCPU_hours": 0.3, "longest_run": "The learned potentials MACE-MPA-0, PET-MAD, PET-OMat and PET-OMATPES, relaxation in each (40 atoms): 52 s on 4 vCPUs (Intel Xeon)", "time_is_shared_with": ["PET-MAD", "PET-OMATPES", "MACE-MPA-0"]}, {"method": "PET-OMATPES (a learned potential that was trained on r²SCAN), at its own relaxed structure and not DFT's", "program": "UPET 0.3.1; MACE 0.3.16; ASE 3.30", "values": {"formation energy": -0.427}, "vCPU_hours": 0.3, "longest_run": "The learned potentials MACE-MPA-0, PET-MAD, PET-OMat and PET-OMATPES, relaxation in each (40 atoms): 52 s on 4 vCPUs (Intel Xeon)", "time_is_shared_with": ["PET-MAD", "PET-OMat", "MACE-MPA-0"]}], "the local density approximation": [{"method": "LDA", "program": "our DFT code", "notes": ["Its PAW files were made for PBE, and in tests two programs' LDA formation energies typically differed by 0.01 eV per atom, and by 0.02 in oxides."], "values": {"formation energy": -0.518}, "volume_above_measured_percent": -2.0, "vCPU_hours": 0.12, "longest_run": "Our DFT code, LDA relaxation (8 atoms, 320 k-points, 6 steps): 17 s on 4 vCPUs (AMD EPYC)"}], "GGAs": [{"method": "AM05", "program": "VASP 6.6.1", "values": {"formation energy": -0.512}, "volume_above_measured_percent": -0.1}, {"method": "BLYP", "program": "our DFT code", "notes": ["Its formation energy is from fcc Pd (space group Fm-3m, ferromagnetic in BLYP, unlike the real metal) and Ge (space group Fd-3m)."], "values": {"formation energy": -0.336}, "volume_above_measured_percent": 13.5, "vCPU_hours": 0.091, "longest_run": "Our DFT code, BLYP relaxation (8 atoms, 320 k-points, 8 steps): 21 s on 4 vCPUs (AMD EPYC)"}, {"method": "PBE", "program": "VASP 6.6.1", "notes": ["Its formation energy is from fcc Pd (space group Fm-3m, ferromagnetic in PBE, unlike the real metal) and Ge (space group Fd-3m)."], "values": {"formation energy": -0.452}, "volume_above_measured_percent": 5.4}, {"method": "PBE", "program": "our DFT code", "values": {"formation energy": -0.454}, "volume_above_measured_percent": 5.3, "vCPU_hours": 0.087, "longest_run": "Our DFT code, PBE single point (8 atoms, 660 k-points): 16 s on 4 vCPUs (AMD EPYC)"}, {"method": "PBEsol", "program": "our DFT code", "values": {"formation energy": -0.514}, "volume_above_measured_percent": 0.5, "vCPU_hours": 0.12, "longest_run": "Our DFT code, PBEsol relaxation (8 atoms, 320 k-points, 6 steps): 17 s on 4 vCPUs (AMD EPYC)"}, {"method": "PBEsol", "program": "VASP 6.6.1", "values": {"formation energy": -0.512}, "volume_above_measured_percent": 0.5, "notes_on_the_results": {"notes": ["Its formation energy is from fcc Pd (space group Fm-3m, ferromagnetic in PBEsol, unlike the real metal) and Ge (space group Fd-3m)."]}}, {"method": "revPBE", "program": "our DFT code", "values": {"formation energy": -0.434}, "volume_above_measured_percent": 7.2, "vCPU_hours": 0.078, "longest_run": "Our DFT code, revPBE relaxation (8 atoms, 320 k-points, 5 steps): 17 s on 4 vCPUs (AMD EPYC)", "notes_on_the_results": {"notes": ["Its formation energy is from fcc Pd (space group Fm-3m, ferromagnetic in revPBE, unlike the real metal) and Ge (space group Fd-3m)."]}}, {"method": "RPBE", "program": "our DFT code", "notes": ["Its formation energy is from fcc Pd (space group Fm-3m, ferromagnetic in RPBE, unlike the real metal) and Ge (space group Fd-3m)."], "values": {"formation energy": -0.426}, "volume_above_measured_percent": 7.9, "vCPU_hours": 0.087, "longest_run": "Our DFT code, RPBE relaxation (8 atoms, 320 k-points, 5 steps): 17 s on 4 vCPUs (AMD EPYC)"}], "GGAs with dispersion forces": [{"method": "BEEF-vdW", "program": "VASP 6.6.1", "values": {"formation energy": -0.39}, "volume_above_measured_percent": 7.8, "notes_on_the_results": {"notes": ["Its formation energy is from fcc Pd (space group Fm-3m, ferromagnetic in BEEF-vdW, unlike the real metal) and Ge (space group Fd-3m)."]}}, {"method": "optB86b-vdW", "program": "VASP 6.6.1", "values": {"formation energy": -0.46}, "volume_above_measured_percent": 2.9, "notes_on_the_results": {"notes": ["Its formation energy is from fcc Pd (space group Fm-3m, ferromagnetic in optB86b-vdW, unlike the real metal) and Ge (space group Fd-3m)."]}}, {"method": "optB88-vdW", "program": "VASP 6.6.1", "values": {"formation energy": -0.418}, "volume_above_measured_percent": 5.7, "notes_on_the_results": {"notes": ["Its formation energy is from fcc Pd (space group Fm-3m, ferromagnetic in optB88-vdW, unlike the real metal) and Ge (space group Fd-3m)."]}}, {"method": "PBE+D3", "program": "our DFT code", "values": {"formation energy": -0.487}, "volume_above_measured_percent": 1.3, "vCPU_hours": 0.12, "longest_run": "Our DFT code, PBE+D3 relaxation (8 atoms, 320 k-points, 7 steps): 22 s on 4 vCPUs (AMD EPYC)"}, {"method": "rev-vdW-DF2", "program": "VASP 6.6.1", "values": {"formation energy": -0.451}, "volume_above_measured_percent": 3.5, "notes_on_the_results": {"notes": ["Its formation energy is from fcc Pd (space group Fm-3m, ferromagnetic in rev-vdW-DF2, unlike the real metal) and Ge (space group Fd-3m)."]}}, {"method": "revPBE+D3", "program": "our DFT code", "values": {"formation energy": -0.501}, "volume_above_measured_percent": -0.6, "vCPU_hours": 0.087, "longest_run": "Our DFT code, revPBE+D3 relaxation (8 atoms, 320 k-points, 7 steps): 16 s on 4 vCPUs (AMD EPYC)"}, {"method": "rVV10", "program": "VASP 6.6.1", "values": {"formation energy": -0.394}, "volume_above_measured_percent": 9.0, "notes_on_the_results": {"notes": ["Its formation energy is from fcc Pd (space group Fm-3m, ferromagnetic in rVV10, unlike the real metal) and Ge (space group Fd-3m)."]}}, {"method": "vdW-DF-cx", "program": "VASP 6.6.1", "values": {"formation energy": -0.486}, "volume_above_measured_percent": 1.1}, {"method": "vdW-DF2", "program": "VASP 6.6.1", "values": {"formation energy": -0.284}, "volume_above_measured_percent": 19.6, "notes_on_the_results": {"notes": ["Its formation energy is from fcc Pd (space group Fm-3m, ferromagnetic in vdW-DF2, unlike the real metal) and Ge (space group Fd-3m)."]}}, {"method": "vdW-DF3-opt2", "program": "VASP 6.6.1", "values": {"formation energy": -0.455}, "volume_above_measured_percent": 3.2, "notes_on_the_results": {"notes": ["Its formation energy is from fcc Pd (space group Fm-3m, ferromagnetic in vdW-DF3-opt2, unlike the real metal) and Ge (space group Fd-3m)."]}}, {"method": "BEEF-vdW, with its ensemble's spread", "program": "VASP 6.6.1", "relaxed_again_from": "r²SCAN", "uncertainty_of_the_calculation": {"formation energy": 0.12}, "values": {"formation energy": -0.39}}], "meta-GGAs": [{"method": "LAK", "program": "VASP 6.6.1", "notes": ["Its formation energy is from fcc Pd (space group Fm-3m, ferromagnetic in LAK, unlike the real metal) and Ge (space group Fd-3m)."], "values": {"formation energy": -0.286}, "volume_above_measured_percent": 8.5}, {"method": "MS2", "program": "VASP 6.6.1", "values": {"formation energy": -0.512}, "volume_above_measured_percent": 0.0, "notes_on_the_results": {"notes": ["Its formation energy is from fcc Pd (space group Fm-3m, ferromagnetic in MS2, unlike the real metal) and Ge (space group Fd-3m)."]}}, {"method": "OFR2", "program": "VASP 6.6.1", "notes": ["In our tests this functional took one or more elements, which it isn't run on, to energies that seem too low by over 0.1 eV per atom. A compound could do the same."], "values": {"formation energy": -0.45}, "volume_above_measured_percent": 0.8, "notes_on_the_results": {"notes": ["Its formation energy is from fcc Pd (space group Fm-3m, ferromagnetic in OFR2, unlike the real metal) and Ge (space group Fd-3m)."]}}, {"method": "revTPSS", "program": "VASP 6.6.1", "notes": ["In our tests this functional took one or more elements, which it isn't run on, to energies that seem too low by over 0.1 eV per atom. A compound could do the same."], "values": {"formation energy": -0.506}, "volume_above_measured_percent": 0.0, "notes_on_the_results": {"notes": ["Its formation energy is from fcc Pd (space group Fm-3m, ferromagnetic in revTPSS, unlike the real metal) and Ge (space group Fd-3m)."]}}, {"method": "r²SCAN", "program": "our DFT code", "values": {"formation energy": -0.418, "cohesive energy": 4.41}, "volume_above_measured_percent": 2.5, "vCPU_hours": 0.27, "longest_run": "Our DFT code, r²SCAN single point (8 atoms, 672 k-points): 37 s on 4 vCPUs (Intel Xeon)", "notes_on_the_results": {"notes": ["Its formation energy is from fcc Pd (space group Fm-3m, ferromagnetic in r²SCAN, unlike the real metal; the moments lower it by about 10 meV per atom) and Ge (space group Fd-3m)."]}}, {"method": "r²SCAN", "program": "VASP 6.6.1", "values": {"formation energy": -0.423, "cohesive energy": 4.4}, "volume_above_measured_percent": 2.5, "notes_on_the_results": {"notes": ["Its formation energy is from fcc Pd (space group Fm-3m, ferromagnetic in r²SCAN, unlike the real metal; the moments lower it by about 10 meV per atom) and Ge (space group Fd-3m)."]}}, {"method": "r²SCAN", "program": "ABINIT 10.8.3", "values": {"formation energy": -0.403}, "volume_above_measured_percent": 3.4, "notes_on_the_results": {"notes": ["Its formation energy is from fcc Pd (space group Fm-3m, ferromagnetic in r²SCAN, unlike the real metal; the moments lower it by about 10 meV per atom) and Ge (space group Fd-3m)."]}}, {"method": "r²SCAN+D3", "program": "our DFT code", "values": {"formation energy": -0.433}, "volume_above_measured_percent": 0.7, "vCPU_hours": 0.18, "longest_run": "Our DFT code, r²SCAN+D3 single point (8 atoms, 672 k-points): 23 s on 4 vCPUs (AMD EPYC)", "notes_on_the_results": {"notes": ["Its formation energy is from fcc Pd (space group Fm-3m, ferromagnetic in r²SCAN+D3, unlike the real metal; the moments lower it by about 10 meV per atom) and Ge (space group Fd-3m)."]}}, {"method": "r²SCAN+D4", "program": "our DFT code", "values": {"formation energy": -0.432}, "volume_above_measured_percent": 1.5, "vCPU_hours": 0.17, "longest_run": "Our DFT code, r²SCAN+D4 single point (8 atoms, 672 k-points): 20 s on 4 vCPUs (AMD EPYC)", "notes_on_the_results": {"notes": ["Its formation energy is from fcc Pd (space group Fm-3m, ferromagnetic in r²SCAN+D4, unlike the real metal; the moments lower it by about 10 meV per atom) and Ge (space group Fd-3m)."]}}, {"method": "r²SCAN+rVV10", "program": "our DFT code", "values": {"formation energy": -0.434, "cohesive energy": 4.69}, "volume_above_measured_percent": 1.2, "vCPU_hours": 0.2, "longest_run": "Our DFT code, r²SCAN+rVV10 single point (8 atoms, 240 k-points, spin-polarised, light settings): 17 s on 4 vCPUs (AMD EPYC)", "notes_on_the_results": {"notes": ["Its formation energy is from fcc Pd (space group Fm-3m, ferromagnetic in r²SCAN+rVV10, unlike the real metal; the moments lower it by about 10 meV per atom) and Ge (space group Fd-3m)."]}}, {"method": "r²SCAN-L", "program": "VASP 6.6.1", "notes": ["In our tests this functional took one or more elements, which it isn't run on, to energies that seem too low by over 0.1 eV per atom. A compound could do the same."], "values": {"formation energy": -0.372}, "volume_above_measured_percent": 4.5, "notes_on_the_results": {"notes": ["Its formation energy is from fcc Pd (space group Fm-3m, ferromagnetic in r²SCAN-L, unlike the real metal) and Ge (space group Fd-3m)."]}}, {"method": "SCAN", "program": "VASP 6.6.1", "notes": ["Its formation energy is from fcc Pd (space group Fm-3m, ferromagnetic in SCAN, unlike the real metal) and Ge (space group Fd-3m)."], "values": {"formation energy": -0.529}, "volume_above_measured_percent": 0.5}], "hybrid functionals": [{"method": "B3LYP", "program": "our DFT code", "values": {"formation energy": -0.409}, "volume_above_measured_percent": 8.3, "vCPU_hours": 2.5, "longest_run": "Our DFT code, B3LYP relaxation (8 atoms, 108 k-points, 6 steps): 3.9 min on 16 vCPUs (AMD EPYC)", "notes_on_the_results": {"notes": ["Its formation energy is from fcc Pd (space group Fm-3m, ferromagnetic in the lowest state that our search found in B3LYP, unlike the real metal) and Ge (space group Fd-3m)."]}}, {"method": "HSE06", "program": "our DFT code", "notes": ["Its formation energy is from fcc Pd (space group Fm-3m, ferromagnetic in the lowest state that our search found in HSE06, unlike the real metal; the moments lower it by about 50 meV per atom) and Ge (space group Fd-3m)."], "values": {"formation energy": -0.544}, "volume_above_measured_percent": 1.6, "vCPU_hours": 2.0, "longest_run": "Our DFT code, HSE06 relaxation (8 atoms, 108 k-points, 4 steps): 2.7 min on 16 vCPUs (AMD EPYC)"}, {"method": "HSE06", "program": "VASP 6.6.1", "notes": ["Its formation energy is from fcc Pd (space group Fm-3m, ferromagnetic in the lowest state that our search found in HSE06, unlike the real metal; the moments lower it by about 50 meV per atom) and Ge (space group Fd-3m)."], "values": {"formation energy": -0.536}, "volume_above_measured_percent": 1.2}, {"method": "HSE06+D3", "program": "our DFT code", "values": {"formation energy": -0.587}, "volume_above_measured_percent": -3.0, "vCPU_hours": 1.8, "longest_run": "Our DFT code, HSE06+D3 relaxation (8 atoms, 108 k-points, 6 steps): 2.5 min on 16 vCPUs (AMD EPYC)", "notes_on_the_results": {"notes": ["Its formation energy is from fcc Pd (space group Fm-3m, ferromagnetic in the lowest state that our search found in HSE06+D3, unlike the real metal; the moments lower it by about 50 meV per atom) and Ge (space group Fd-3m)."]}}, {"method": "HSEsol", "program": "our DFT code", "values": {"formation energy": -0.581}, "volume_above_measured_percent": -1.3, "vCPU_hours": 2.0, "longest_run": "Our DFT code, HSEsol relaxation (8 atoms, 108 k-points, 6 steps): 3.7 min on 16 vCPUs (AMD EPYC)", "notes_on_the_results": {"notes": ["Its formation energy is from fcc Pd (space group Fm-3m, ferromagnetic in the lowest state that our search found in HSEsol, unlike the real metal) and Ge (space group Fd-3m)."]}}, {"method": "PBE0", "program": "our DFT code", "values": {"formation energy": -0.551}, "volume_above_measured_percent": 1.4, "vCPU_hours": 2.1, "longest_run": "Our DFT code, PBE0 relaxation (8 atoms, 108 k-points, 4 steps): 2.8 min on 16 vCPUs (AMD EPYC)", "notes_on_the_results": {"notes": ["Its formation energy is from fcc Pd (space group Fm-3m, ferromagnetic in the lowest state that our search found in PBE0, unlike the real metal) and Ge (space group Fd-3m)."]}}, {"method": "r²SCAN0", "program": "our DFT code", "values": {"formation energy": -0.521}, "volume_above_measured_percent": 0.0, "vCPU_hours": 2.0, "longest_run": "Our DFT code, r²SCAN0 single point (8 atoms, 108 k-points, spin-polarised): 2.2 min on 16 vCPUs (Intel Xeon)", "notes_on_the_results": {"notes": ["Its formation energy is from fcc Pd (space group Fm-3m, ferromagnetic in the lowest state that our search found in r²SCAN0, unlike the real metal) and Ge (space group Fd-3m)."]}}, {"method": "r²SCANh", "program": "our DFT code", "values": {"formation energy": -0.462}, "volume_above_measured_percent": 1.4, "vCPU_hours": 1.7, "longest_run": "Our DFT code, r²SCANh relaxation (8 atoms, 108 k-points, 4 steps): 1.9 min on 16 vCPUs (AMD EPYC)", "notes_on_the_results": {"notes": ["Its formation energy is from fcc Pd (space group Fm-3m, ferromagnetic in the lowest state that our search found in r²SCANh, unlike the real metal) and Ge (space group Fd-3m)."]}}], "the RPA": [{"method": "RPA", "program": "VASP 6.6.1", "structure_from": "r²SCAN", "uncertainty_of_the_calculation": {"formation energy": 0.03, "cohesive energy": 0.08}, "notes": ["The RPA's orbitals, r²SCAN's and not PBEsol's, were chosen here partly because they matched measured energies and volumes slightly better, in tests that may have included this crystal."], "values": {"formation energy": -0.43, "cohesive energy": 4.15}}]}, "without_a_value": [{"methods": ["AFQMC on cohesion, on r²SCAN in our DFT code"], "why": "Our set-up doesn't run it: This set-up of AFQMC has no energy for a free atom of Pd."}, {"methods": ["diffusion Monte Carlo on cohesion, on r²SCAN in our DFT code"], "why": "Our set-up doesn't run it: As it's set up here, diffusion Monte Carlo takes only an insulator without moments, and this crystal isn't one."}]}